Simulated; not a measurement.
{"material": "amorphous Ge₅Se₆₃Te₃₂", "nominal_atomic_percent": {"Ge": 5.0, "Se": 63.0, "Te": 32.0}, "how_its_cells_were_made": "A learned potential (a NEP) cooled 6 melts of about 100 atoms (starting temperature 1200 K) at 0.7 K/ps, under 0.3 GPa, and another, PET-MAD, annealed them. VASP, in r²SCAN+rVV10 without spin, then relaxed each glass's atoms and volume at 0 K. The melts were cooled under a load, which was chosen to bring six trial glasses near their measured densities. So fast a quench leaves more disorder than a real glass has, and the composition may really crystallise or unmix.", "cell": "Number 4 of 6. One cell's values scatter about the glass's.", "atoms_in_the_cell": {"Ge": 5, "Se": 63, "Te": 32}, "structure": {"method": "A learned potential's quench, last relaxed in r²SCAN+rVV10 by our DFT code.", "cubic_cell_side_angstrom": 14.828, "positions_angstrom": {"Ge": [[13.65, 1.07, 13.67], [11.77, 6.27, 10.38], [8.77, 7.8, 2.54], [12.95, 2.86, 10.65], [8.38, 9.57, 0.07]], "Se": [[1.6, 12.61, 3.25], [10.08, 8.1, 4.5], [3.18, 12.13, 10.78], [9.18, 13.44, 6.92], [1.16, 9.29, 2.45], [11.13, 2.83, 12.23], [4.27, 4.63, 2.61], [12.43, 11.37, 7.18], [14.77, 1.66, 11.63], [11.4, 13.56, 9.43], [12.07, 14.17, 13.12], [1.11, 11.38, 11.48], [1.65, 2.37, 8.63], [11.58, 4.77, 3.84], [11.05, 6.75, 12.61], [7.94, 5.57, 2.65], [10.19, 8.14, 0.67], [3.92, 14.12, 7.79], [4.18, 14.33, 1.25], [2.42, 8.8, 6.25], [2.42, 12.02, 14.42], [5.0, 6.56, 13.94], [4.28, 12.24, 13.16], [14.0, 4.05, 6.33], [8.82, 1.27, 10.16], [4.84, 1.0, 3.03], [13.15, 10.32, 13.03], [1.96, 14.75, 4.33], [12.64, 1.58, 8.66], [7.08, 9.41, 2.07], [12.17, 8.39, 9.4], [7.32, 2.95, 9.59], [3.25, 1.29, 13.36], [7.09, 8.9, 12.99], [14.42, 7.04, 14.38], [13.5, 13.06, 10.36], [12.05, 14.54, 2.01], [3.02, 5.66, 14.74], [3.09, 8.02, 3.06], [2.69, 12.6, 6.49], [0.4, 0.48, 0.51], [5.68, 2.08, 8.12], [13.14, 7.5, 7.37], [0.41, 5.11, 2.68], [0.58, 7.2, 7.92], [9.23, 11.74, 14.47], [10.14, 0.39, 0.78], [4.39, 4.9, 9.82], [4.87, 2.64, 12.44], [10.14, 11.52, 9.6], [13.27, 11.84, 3.63], [4.18, 9.43, 4.56], [8.34, 11.91, 11.08], [4.84, 5.31, 4.8], [7.14, 12.76, 0.09], [10.04, 4.98, 9.38], [13.81, 5.05, 10.22], [6.93, 2.23, 13.56], [8.42, 0.8, 2.29], [2.41, 3.8, 10.37], [5.78, 2.92, 2.07], [3.71, 6.82, 8.63], [12.51, 3.14, 14.12]], "Te": [[10.78, 0.14, 5.61], [10.5, 2.27, 7.36], [13.64, 2.21, 4.63], [6.98, 13.97, 5.73], [4.11, 12.37, 2.9], [9.7, 6.19, 7.1], [14.37, 11.12, 8.89], [10.96, 9.26, 12.15], [7.83, 0.2, 12.36], [12.73, 12.26, 14.74], [6.86, 1.88, 5.88], [10.67, 12.25, 3.37], [1.33, 9.22, 14.69], [9.55, 10.5, 5.29], [10.03, 4.39, 1.86], [1.84, 2.56, 0.36], [13.42, 9.95, 5.3], [0.09, 0.2, 6.01], [0.9, 5.73, 5.24], [3.95, 8.44, 10.67], [2.71, 10.51, 8.13], [2.35, 0.06, 9.68], [4.72, 9.19, 13.91], [1.09, 5.67, 12.93], [6.25, 10.96, 7.74], [3.05, 4.09, 6.14], [13.24, 6.61, 3.11], [7.09, 6.85, 7.54], [7.48, 13.24, 2.58], [7.25, 8.91, 9.34], [6.43, 12.93, 9.7], [1.34, 8.39, 11.56]]}}, "density": {"method": "The volume that VASP's r²SCAN+rVV10 gave after the learned potential's quench.", "known_error": "It was about 4% under the measured density in 32 chalcogenide glasses and films.", "g_per_cm3": 4.8}, "thermal_conductivity": {"method": "Calculated by the harmonic theory of Allen and Feldman, in r²SCAN+rVV10 without spin, by our plane-wave PAW DFT code. That relaxed the cell's atoms again at its volume, to 0.003 eV/Å, and found its force constants by perturbation theory, at 300 eV and Γ. They were interpolated to 4×4×4 wavevectors. The long-ranged forces of the Born charges are left out in this cell, where the filled and empty levels at that k-point, which may be a defect's, lie within 0.5 eV, and the levels there are smeared by 0.05 eV. A mode's diffusivity sums its couplings to the others by the heat flux, and we gave that sum's delta function a Gaussian's standard deviation of 0.31 meV, which is four spacings of the lower half of the modes. The modes have Bose–Einstein statistics, and the structure is frozen at every temperature. Anharmonicity, the long free paths of sound waves, any electrons' heat and a film's interfaces are left out.", "known_error": "It usually reads low, and it failed its check on changes. For about 35 chalcogenide glasses and films at room temperature, it gave a median of about 0.75 of the measured value, and 0.6 to 1.15 for eight in ten. Most bulk selenides read about 0.7, as did Ge₂Sb₂Te₅, the best-measured film, while one laboratory's films and two Te-rich glasses mostly read high. It followed the changes among bulk Ge–Ga–Se glasses, but among like tellurides it did worse than assuming none. Other temperatures are unchecked, and many such glasses soften or crystallise below 600 K.", "at_300_k_w_per_m_k": 0.128, "along_x_y_and_z_at_300_k_w_per_m_k": [0.119, 0.135, 0.13], "by_temperature_w_per_m_k": {"100 K": 0.121, "150 K": 0.125, "200 K": 0.127, "250 K": 0.128, "300 K": 0.128, "400 K": 0.129, "500 K": 0.129, "600 K": 0.129}}, "run_times": ["r²SCAN+rVV10 relaxation, perturbation theory and Allen–Feldman sums in our DFT code (100 atoms): 3,272 s on 16 vCPUs (AMD EPYC)."]}